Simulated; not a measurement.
{"material": "amorphous Zn₁O₀.₇₃N₀.₁₈ on monolayer WS₂", "family": "amorphous insulators on monolayer channels", "design": {"channel": "WS2", "host": "Zn", "guest": null, "share": 0.3, "nitrogen": 0.2}, "what": "one periodic stack of amorphous Zn₁O₀.₇₃N₀.₁₈ and monolayer WS₂, with two interfaces", "formula": "W12Zn84H8N16O64S24", "method": "A stack is periodic, with one perfect trigonal prismatic sheet of 12 formula units between the two faces of a film of the insulator. The film was melted and quenched alone by the learned potential PET-MAD, with every mass set to 25 u, and four hydrogens on each face, which extra anions balance (two H₂O in an oxide). Restraints kept it within 21 Å, the anions apart, and each hydrogen on an anion near its face. That potential, with D3's dispersion, laid the sheet on the film and set the stack's height. Then r²SCAN+rVV10 relaxed its atoms for up to about eight steps at Γ, and r²SCAN at one other k-point lined up the sheet and the film's middle by the potentials at their atoms. The insulator's edges are medians over 5 cells of the glass alone, which PET-MAD quenched and r²SCAN relaxed. They are from PBE0 with 1/ε∞ of exact exchange, in one snapshot of PET-MAD's zero-point and 300 K vibrations. The sheet is cut from the 2H crystal, as r²SCAN+rVV10 relaxes that. Its edges are the free sheet's in HSE06, each moved as spin–orbit coupling moves r²SCAN's. The code is our DFT code, but for the crystal, the spin–orbit shifts and the glass's ε∞, which are VASP's.", "check_against_measurements": {"summary": "This method failed its check, against 20 barriers for holes by photoemission on MoS₂ and WS₂ of one or more layers. A change of insulator was 1.31 eV off (root mean square), where 0.5 was allowed and predicting no change gives 1.28. The values were 1.0 eV off, and the worst, one each of TiO₂ and ZnO, 2.5 eV. Three changes of channel on silica were 0.95 eV off, against 0.57. Six conduction edges by internal photoemission were from 0.4 eV too low to 1.4 eV too high. These figures are from before hydrogen was tethered to the anions in the melt. The channel's gap, which the barrier for electrons subtracts, is unchecked, as are the density, the permittivity and the bonds.", "properties": {}}, "caveats": ["The barriers rest on the dipoles of the film's faces, which the potential and the assumed amount of hydrogen set, and the standard errors leave that out. The potential feels no long-range field, and nothing keeps a film unpolarised. So a stack's barriers are for the film's middle, between faces whose own can differ by 2 eV. An insulator that is grown on a sheet may meet it quite differently, and its screening of the sheet's gap isn't included.", "A stack has a gap if r²SCAN gives it over 0.3 eV at its one k-point. The others are averaged in, and the mean is unsound if they are the majority.", "By our own rule, a cell is partly crystallised if its cations' strongest Bragg peak is over half a perfect crystal's. Glassy ones have 0.15 to 0.4 of it, and some lie between.", "The hybrid's gaps of these glasses can miss those of real films by about 2 eV either way. Silica's is 9.9 eV against a measured 8.9 (Afanas'ev and Stesmans, 2000).", "The quick quench leaves defects in some films, such as molecules of water, or silicon with under four anions."], "this_stack": {"electron_barrier_ev": 0.392, "hole_barrier_ev": -0.322, "r2scan_gap_at_one_k_point_ev": 0.801}, "mean_of_all_stacks": {"electron_barrier_ev": 0.245, "hole_barrier_ev": -0.177, "percent_with_a_gap": 100.0}, "partly_crystallised": false, "strongest_bragg_peak_of_the_cations": 0.229, "closest_pair_across_without_hydrogen": {"atoms": "S–O", "angstrom": 2.69}, "hydrogens_on_no_anion": 0, "oxygens_with_two_or_more_hydrogens": 0, "quench_ps": 16.5, "structure_from_learned_potential": {"lattice_angstrom": [[10.97, 0.0, 0.0], [-5.485, 9.5, 0.0], [0.0, 0.0, 27.26]], "sites_fractional": [["W", 0.1581, 0.62, 0.0563], ["S", 0.8255, 0.2857, 0.9993], ["S", 0.8258, 0.284, 0.1137], ["W", 0.3248, 0.9521, 0.0567], ["S", 0.9908, 0.6186, 0.9991], ["S", 0.9915, 0.6185, 0.1144], ["W", 0.1587, 0.1193, 0.0568], ["S", 0.8236, 0.7835, 0.9994], ["S", 0.8264, 0.7875, 0.1145], ["W", 0.3253, 0.4518, 0.0576], ["S", 0.9925, 0.1196, 0.9991], ["S", 0.9895, 0.1167, 0.1132], ["W", 0.4929, 0.7872, 0.0576], ["S", 0.1604, 0.4526, 0.9998], ["S", 0.1575, 0.4543, 0.1134], ["W", 0.4909, 0.2848, 0.057], ["S", 0.1575, 0.952, 0.9998], ["S", 0.1578, 0.952, 0.1141], ["W", 0.6601, 0.6185, 0.0582], ["S", 0.3256, 0.2868, 0.9994], ["S", 0.3244, 0.2849, 0.1145], ["W", 0.8245, 0.951, 0.0561], ["S", 0.4944, 0.6199, 0.0028], ["S", 0.4915, 0.619, 0.1152], ["W", 0.6585, 0.118, 0.0567], ["S", 0.3262, 0.7862, 0.9993], ["S", 0.3242, 0.7854, 0.1138], ["W", 0.8255, 0.4516, 0.057], ["S", 0.4917, 0.119, 0.9992], ["S", 0.4913, 0.1175, 0.1141], ["W", 0.9909, 0.7846, 0.0569], ["S", 0.6585, 0.4522, 0.9999], ["S", 0.6582, 0.4491, 0.1142], ["W", 0.9919, 0.2855, 0.0566], ["S", 0.658, 0.9518, 0.999], ["S", 0.6605, 0.9531, 0.1141], ["O", 0.8969, 0.1574, 0.8294], ["Zn", 0.642, 0.0884, 0.3529], ["O", 0.6038, 0.0856, 0.8475], ["Zn", 0.3827, 0.8669, 0.6087], ["O", 0.282, 0.0277, 0.89], ["O", 0.1084, 0.7512, 0.8168], ["Zn", 0.1026, 0.1424, 0.4659], ["Zn", 0.0949, 0.6654, 0.5447], ["Zn", 0.1352, 0.4403, 0.4835], ["Zn", 0.1292, 0.2513, 0.6824], ["O", 0.1813, 0.9587, 0.6952], ["O", 0.078, 0.5819, 0.4766], ["Zn", 0.9108, 0.2496, 0.605], ["O", 0.4855, 0.1828, 0.6906], ["Zn", 0.8216, 0.7003, 0.5776], ["O", 0.0456, 0.2934, 0.536], ["Zn", 0.4799, 0.0764, 0.2109], ["Zn", 0.5631, 0.2499, 0.303], ["O", 0.6641, 0.8052, 0.713], ["Zn", 0.2992, 0.2276, 0.2621], ["O", 0.6551, 0.8334, 0.4288], ["Zn", 0.0235, 0.9478, 0.733], ["Zn", 0.4871, 0.6901, 0.8412], ["Zn", 0.6505, 0.9328, 0.5835], ["Zn", 0.8164, 0.3459, 0.7469], ["O", 0.4644, 0.7335, 0.2292], ["N", 0.4113, 0.5645, 0.8967], ["Zn", 0.4172, 0.4374, 0.3329], ["Zn", 0.0863, 0.7664, 0.6597], ["Zn", 0.1628, 0.7878, 0.4418], ["N", 0.5628, 0.9367, 0.647], ["O", 0.7756, 0.7381, 0.3372], ["Zn", 0.9116, 0.0863, 0.5345], ["O", 0.946, 0.0361, 0.3713], ["Zn", 0.7469, 0.563, 0.3678], ["Zn", 0.6779, 0.205, 0.4564], ["Zn", 0.3035, 0.1097, 0.6471], ["O", 0.3652, 0.835, 0.431], ["O", 0.1361, 0.5518, 0.233], ["O", 0.2114, 0.3206, 0.8502], ["Zn", 0.8922, 0.3465, 0.3596], ["O", 0.8241, 0.9123, 0.2444], ["Zn", 0.4924, 0.2565, 0.3946], ["O", 0.6402, 0.0635, 0.2167], ["O", 0.1986, 0.8473, 0.5095], ["Zn", 0.8148, 0.7904, 0.8774], ["Zn", 0.4278, 0.2368, 0.5018], ["N", 0.5881, 0.5328, 0.6624], ["Zn", 0.567, 0.0527, 0.7795], ["O", 0.9752, 0.9721, 0.8947], ["O", 0.7523, 0.4018, 0.4776], ["Zn", 0.221, 0.5082, 0.8865], ["O", 0.8077, 0.3906, 0.2118], ["O", 0.0212, 0.3716, 0.7623], ["Zn", 0.9843, 0.9853, 0.6235], ["Zn", 0.9112, 0.5492, 0.4422], ["Zn", 0.8553, 0.4658, 0.6349], ["O", 0.808, 0.4707, 0.7006], ["O", 0.2288, 0.1598, 0.5175], ["O", 0.9126, 0.9943, 0.4768], ["Zn", 0.4841, 0.575, 0.2333], ["Zn", 0.057, 0.1318, 0.8498], ["Zn", 0.4495, 0.7191, 0.435], ["Zn", 0.1154, 0.5037, 0.7065], ["Zn", 0.4758, 0.6455, 0.5357], ["O", 0.9896, 0.7183, 0.2677], ["O", 0.1668, 0.165, 0.6243], ["O", 0.3475, 0.563, 0.4811], ["Zn", 0.6242, 0.1321, 0.6638], ["O", 0.1592, 0.3109, 0.4322], ["Zn", 0.7632, 0.7029, 0.6801], ["N", 0.6666, 0.6562, 0.5333], ["N", 0.1165, 0.8652, 0.3845], ["O", 0.102, 0.6682, 0.7198], ["O", 0.0878, 0.3981, 0.3374], ["N", 0.7416, 0.2699, 0.6065], ["Zn", 0.5364, 0.49, 0.5948], ["Zn", 0.756, 0.9787, 0.6738], ["O", 0.4201, 0.8793, 0.7502], ["O", 0.7406, 0.2604, 0.3097], ["N", 0.8482, 0.0417, 0.5996], ["N", 0.7808, 0.1871, 0.4065], ["O", 0.5527, 0.3551, 0.5543], ["Zn", 0.7122, 0.4639, 0.8547], ["Zn", 0.9438, 0.6355, 0.7636], ["Zn", 0.3961, 0.3886, 0.8803], ["Zn", 0.122, 0.3681, 0.266], ["N", 0.3617, 0.0291, 0.5966], ["O", 0.3058, 0.6083, 0.8092], ["O", 0.8397, 0.6362, 0.8854], ["O", 0.0665, 0.3767, 0.6484], ["Zn", 0.2549, 0.5696, 0.3506], ["N", 0.4509, 0.0972, 0.3542], ["N", 0.6627, 0.5899, 0.223], ["O", 0.3787, 0.0939, 0.7927], ["Zn", 0.9091, 0.1576, 0.7581], ["O", 0.6385, 0.9243, 0.3211], ["Zn", 0.6357, 0.9016, 0.2434], ["O", 0.8695, 0.7567, 0.7472], ["O", 0.2981, 0.8889, 0.2192], ["N", 0.0379, 0.4808, 0.8882], ["O", 0.9496, 0.0705, 0.7047], ["Zn", 0.6513, 0.5103, 0.4861], ["Zn", 0.0972, 0.2349, 0.3643], ["Zn", 0.9321, 0.8495, 0.3857], ["Zn", 0.7631, 0.3859, 0.5466], ["O", 0.3242, 0.5994, 0.6884], ["O", 0.5281, 0.335, 0.8685], ["Zn", 0.3668, 0.8977, 0.3649], ["N", 0.9306, 0.7939, 0.6344], ["O", 0.9147, 0.5361, 0.3694], ["Zn", 0.0073, 0.632, 0.8709], ["Zn", 0.3508, 0.9999, 0.7274], ["O", 0.9385, 0.1885, 0.2713], ["O", 0.1112, 0.2876, 0.1985], ["Zn", 0.244, 0.55, 0.6204], ["Zn", 0.4768, 0.7899, 0.6978], ["O", 0.724, 0.1475, 0.7332], ["Zn", 0.4115, 0.9139, 0.4986], ["O", 0.4831, 0.366, 0.4465], ["Zn", 0.7959, 0.2275, 0.2452], ["N", 0.2771, 0.3327, 0.732], ["Zn", 0.2281, 0.4166, 0.7853], ["Zn", 0.8061, 0.0325, 0.4213], ["O", 0.8135, 0.667, 0.4346], ["Zn", 0.0588, 0.7084, 0.3371], ["Zn", 0.3097, 0.7304, 0.2572], ["O", 0.5767, 0.4085, 0.3433], ["O", 0.194, 0.6961, 0.6086], ["N", 0.684, 0.8193, 0.8394], ["Zn", 0.6111, 0.757, 0.3576], ["Zn", 0.7568, 0.7852, 0.477], ["O", 0.262, 0.2225, 0.339], ["O", 0.5194, 0.1187, 0.4987], ["Zn", 0.2977, 0.2006, 0.7685], ["Zn", 0.6461, 0.4104, 0.2141], ["Zn", 0.9877, 0.0881, 0.2203], ["Zn", 0.8474, 0.0142, 0.3098], ["Zn", 0.7165, 0.0034, 0.8508], ["Zn", 0.4705, 0.1416, 0.862], ["Zn", 0.5446, 0.1718, 0.5776], ["O", 0.837, 0.4557, 0.806], ["Zn", 0.2422, 0.0482, 0.3593], ["Zn", 0.2444, 0.7243, 0.777], ["Zn", 0.3643, 0.4447, 0.4296], ["Zn", 0.8023, 0.7319, 0.2666], ["O", 0.4845, 0.8299, 0.545], ["Zn", 0.2094, 0.2911, 0.5671], ["Zn", 0.7347, 0.8006, 0.7755], ["Zn", 0.1873, 0.9479, 0.8272], ["Zn", 0.9466, 0.357, 0.8334], ["O", 0.4786, 0.2384, 0.2383], ["Zn", 0.4185, 0.4874, 0.6953], ["N", 0.4257, 0.5875, 0.3742], ["Zn", 0.229, 0.0015, 0.5483], ["O", 0.3328, 0.4207, 0.2671], ["O", 0.9041, 0.5687, 0.5729], ["O", 0.3508, 0.4846, 0.5828], ["Zn", 0.1237, 0.8905, 0.2402], ["O", 0.1059, 0.0474, 0.7944], ["Zn", 0.6004, 0.3795, 0.687], ["O", 0.2523, 0.7331, 0.3237], ["Zn", 0.9559, 0.5536, 0.2338], ["O", 0.1491, 0.065, 0.2347], ["H", 0.696, 0.6418, 0.1905], ["H", 0.1498, 0.5249, 0.2004], ["H", 0.1987, 0.3025, 0.185], ["H", 0.2876, 0.8487, 0.1865], ["H", 0.0441, 0.9716, 0.9165], ["H", 0.2754, 0.9654, 0.9159], ["H", 0.9896, 0.434, 0.9202], ["H", 0.4619, 0.6098, 0.9281]]}, "structure_after_r2scan": {"lattice_angstrom": [[10.97, 0.0, 0.0], [-5.485, 9.5, 0.0], [0.0, 0.0, 27.26]], "sites_fractional": [["W", 0.131, 0.5847, 0.056], ["S", 0.7982, 0.25, 0.999], ["S", 0.7976, 0.2494, 0.1148], ["W", 0.2974, 0.9171, 0.0567], ["S", 0.9633, 0.5836, 0.9989], ["S", 0.9649, 0.5842, 0.1143], ["W", 0.1309, 0.0838, 0.0572], ["S", 0.7962, 0.7496, 0.9996], ["S", 0.8004, 0.7525, 0.1148], ["W", 0.2973, 0.4166, 0.0581], ["S", 0.9642, 0.0845, 0.9998], ["S", 0.9633, 0.0831, 0.1147], ["W", 0.4656, 0.7509, 0.058], ["S", 0.1325, 0.4167, 0.9995], ["S", 0.1301, 0.4204, 0.114], ["W", 0.4643, 0.2502, 0.057], ["S", 0.1306, 0.9173, 0.9993], ["S", 0.1305, 0.9162, 0.1145], ["W", 0.6323, 0.5836, 0.0585], ["S", 0.2979, 0.2513, 0.9995], ["S", 0.298, 0.2494, 0.115], ["W", 0.7973, 0.9169, 0.0571], ["S", 0.4657, 0.5828, 0.0025], ["S", 0.4644, 0.5834, 0.1162], ["W", 0.6322, 0.0833, 0.057], ["S", 0.2998, 0.7511, 0.999], ["S", 0.2968, 0.7499, 0.1142], ["W", 0.7984, 0.4161, 0.057], ["S", 0.4654, 0.0843, 0.9994], ["S", 0.4648, 0.0832, 0.1144], ["W", 0.9644, 0.7504, 0.0566], ["S", 0.6314, 0.4178, 0.9998], ["S", 0.6318, 0.4146, 0.1147], ["W", 0.9644, 0.251, 0.0573], ["S", 0.6307, 0.9159, 0.9993], ["S", 0.632, 0.9175, 0.1152], ["O", 0.9083, 0.1725, 0.8292], ["Zn", 0.644, 0.0901, 0.3516], ["O", 0.6174, 0.1064, 0.8496], ["Zn", 0.3886, 0.8802, 0.6092], ["O", 0.2867, 0.0251, 0.8914], ["O", 0.1179, 0.7642, 0.8159], ["Zn", 0.1066, 0.1486, 0.465], ["Zn", 0.0985, 0.6749, 0.545], ["Zn", 0.1385, 0.4476, 0.4833], ["Zn", 0.1385, 0.2645, 0.6825], ["O", 0.1912, 0.9719, 0.6952], ["O", 0.0833, 0.5909, 0.4759], ["Zn", 0.9172, 0.2608, 0.6061], ["O", 0.4929, 0.1936, 0.6912], ["Zn", 0.827, 0.7121, 0.5775], ["O", 0.0484, 0.3033, 0.5362], ["Zn", 0.4796, 0.0695, 0.2163], ["Zn", 0.5675, 0.2561, 0.3039], ["O", 0.6727, 0.8174, 0.712], ["Zn", 0.3004, 0.2236, 0.2638], ["O", 0.6582, 0.8377, 0.428], ["Zn", 0.0336, 0.9631, 0.7323], ["Zn", 0.4994, 0.7078, 0.8376], ["Zn", 0.6553, 0.9441, 0.583], ["Zn", 0.8243, 0.3615, 0.7484], ["O", 0.4645, 0.7299, 0.2271], ["N", 0.4283, 0.5857, 0.8952], ["Zn", 0.4158, 0.4379, 0.3332], ["Zn", 0.0952, 0.7795, 0.6586], ["Zn", 0.166, 0.7921, 0.4425], ["N", 0.5696, 0.9494, 0.647], ["O", 0.7777, 0.743, 0.3373], ["Zn", 0.9169, 0.0957, 0.5341], ["O", 0.948, 0.0382, 0.3713], ["Zn", 0.746, 0.5674, 0.3695], ["Zn", 0.68, 0.2087, 0.4558], ["Zn", 0.3122, 0.1241, 0.6467], ["O", 0.3689, 0.8417, 0.4318], ["O", 0.1366, 0.5483, 0.2339], ["O", 0.224, 0.3382, 0.8503], ["Zn", 0.8921, 0.35, 0.3591], ["O", 0.8239, 0.9062, 0.2436], ["Zn", 0.4957, 0.26, 0.3956], ["O", 0.6422, 0.0595, 0.2134], ["O", 0.1999, 0.8563, 0.5098], ["Zn", 0.8301, 0.8064, 0.8746], ["Zn", 0.4298, 0.2403, 0.5031], ["N", 0.5989, 0.545, 0.6614], ["Zn", 0.5734, 0.0705, 0.7812], ["O", 0.9932, 0.9868, 0.894], ["O", 0.7568, 0.4068, 0.4775], ["Zn", 0.2367, 0.5281, 0.8827], ["O", 0.814, 0.3873, 0.2085], ["O", 0.0305, 0.3863, 0.7626], ["Zn", 0.9944, 0.9982, 0.6227], ["Zn", 0.914, 0.5551, 0.4426], ["Zn", 0.8584, 0.4826, 0.6356], ["O", 0.8154, 0.4861, 0.7023], ["O", 0.2313, 0.1692, 0.5173], ["O", 0.916, 0.0008, 0.4764], ["Zn", 0.4843, 0.5705, 0.2331], ["Zn", 0.069, 0.1476, 0.8479], ["Zn", 0.452, 0.7252, 0.4353], ["Zn", 0.1218, 0.5158, 0.7056], ["Zn", 0.4797, 0.6547, 0.5358], ["O", 0.9863, 0.7119, 0.2692], ["O", 0.1752, 0.1787, 0.6242], ["O", 0.3508, 0.5685, 0.4812], ["Zn", 0.6358, 0.1451, 0.6654], ["O", 0.1617, 0.3175, 0.4314], ["Zn", 0.7726, 0.7139, 0.6806], ["N", 0.6705, 0.6645, 0.5334], ["N", 0.1195, 0.8689, 0.3849], ["O", 0.1113, 0.6815, 0.7188], ["O", 0.0873, 0.4002, 0.336], ["N", 0.7494, 0.2848, 0.6081], ["Zn", 0.5451, 0.5015, 0.5941], ["Zn", 0.7657, 0.9883, 0.6716], ["O", 0.4315, 0.8927, 0.7518], ["O", 0.7442, 0.2637, 0.307], ["N", 0.8542, 0.0522, 0.5996], ["N", 0.7817, 0.1905, 0.4049], ["O", 0.5593, 0.3652, 0.5534], ["Zn", 0.7211, 0.4753, 0.8563], ["Zn", 0.9523, 0.6492, 0.7619], ["Zn", 0.4106, 0.4082, 0.8784], ["Zn", 0.1219, 0.3634, 0.2659], ["N", 0.3673, 0.0419, 0.5955], ["O", 0.3126, 0.62, 0.8094], ["O", 0.8483, 0.6495, 0.8876], ["O", 0.0749, 0.3884, 0.6487], ["Zn", 0.2537, 0.57, 0.3523], ["N", 0.454, 0.1021, 0.3537], ["N", 0.6626, 0.5826, 0.2226], ["O", 0.392, 0.108, 0.7928], ["Zn", 0.9159, 0.1725, 0.7573], ["O", 0.6385, 0.9253, 0.3192], ["Zn", 0.6366, 0.898, 0.2431], ["O", 0.8797, 0.772, 0.7471], ["O", 0.2985, 0.8853, 0.2216], ["N", 0.0524, 0.4978, 0.8884], ["O", 0.9579, 0.0841, 0.705], ["Zn", 0.6526, 0.5111, 0.4894], ["Zn", 0.0957, 0.2379, 0.3647], ["Zn", 0.9342, 0.8528, 0.3874], ["Zn", 0.7747, 0.391, 0.5459], ["O", 0.3317, 0.6133, 0.6883], ["O", 0.5383, 0.3463, 0.8733], ["Zn", 0.3687, 0.9024, 0.3657], ["N", 0.939, 0.8059, 0.6339], ["O", 0.9134, 0.5378, 0.3694], ["Zn", 0.0123, 0.6416, 0.8684], ["Zn", 0.3601, 0.0083, 0.7261], ["O", 0.9393, 0.1832, 0.271], ["O", 0.1103, 0.2782, 0.1969], ["Zn", 0.2514, 0.5628, 0.6201], ["Zn", 0.4856, 0.8037, 0.6978], ["O", 0.7312, 0.1638, 0.7351], ["Zn", 0.4127, 0.9223, 0.4997], ["O", 0.4862, 0.3697, 0.4468], ["Zn", 0.7983, 0.2229, 0.2439], ["N", 0.2908, 0.347, 0.731], ["Zn", 0.2372, 0.4285, 0.7835], ["Zn", 0.8086, 0.0377, 0.4218], ["O", 0.8189, 0.6748, 0.4342], ["Zn", 0.0608, 0.7095, 0.339], ["Zn", 0.3137, 0.7257, 0.2594], ["O", 0.5785, 0.413, 0.343], ["O", 0.1998, 0.7076, 0.6086], ["N", 0.6966, 0.8366, 0.8392], ["Zn", 0.6116, 0.7589, 0.3578], ["Zn", 0.7597, 0.7905, 0.4769], ["O", 0.2602, 0.2238, 0.3382], ["O", 0.5244, 0.1263, 0.499], ["Zn", 0.3116, 0.214, 0.7667], ["Zn", 0.6499, 0.4041, 0.2143], ["Zn", 0.9893, 0.0811, 0.2217], ["Zn", 0.8476, 0.0082, 0.3102], ["Zn", 0.7261, 0.0199, 0.8499], ["Zn", 0.475, 0.152, 0.863], ["Zn", 0.5527, 0.1854, 0.5796], ["O", 0.8485, 0.4726, 0.8078], ["Zn", 0.244, 0.0521, 0.3602], ["Zn", 0.2516, 0.7352, 0.7754], ["Zn", 0.369, 0.45, 0.4307], ["Zn", 0.799, 0.725, 0.2678], ["O", 0.4894, 0.8388, 0.5447], ["Zn", 0.2143, 0.3031, 0.5669], ["Zn", 0.746, 0.8203, 0.7743], ["Zn", 0.199, 0.9608, 0.8248], ["Zn", 0.9599, 0.3716, 0.8337], ["O", 0.4797, 0.2353, 0.2384], ["Zn", 0.4298, 0.5057, 0.694], ["N", 0.4269, 0.5899, 0.3742], ["Zn", 0.2272, 0.009, 0.5492], ["O", 0.3311, 0.4165, 0.266], ["O", 0.907, 0.5776, 0.5722], ["O", 0.3575, 0.4957, 0.5832], ["Zn", 0.1221, 0.8852, 0.2442], ["O", 0.1199, 0.0633, 0.7937], ["Zn", 0.6051, 0.3899, 0.6877], ["O", 0.2545, 0.7356, 0.3244], ["Zn", 0.9536, 0.5453, 0.2379], ["O", 0.1537, 0.0606, 0.2337], ["H", 0.6993, 0.6382, 0.1908], ["H", 0.1496, 0.5242, 0.2008], ["H", 0.2016, 0.2928, 0.1879], ["H", 0.2853, 0.8448, 0.189], ["H", 0.0719, 0.9821, 0.9079], ["H", 0.2867, 0.951, 0.9103], ["H", 0.0061, 0.4504, 0.9205], ["H", 0.4881, 0.6386, 0.9243]]}, "definitions": "The barrier for holes is the channel's valence edge less the insulator's, and that for electrons is the insulator's conduction edge less the channel's. By our own rule, the glass's valence edge passes over one filled level for every 20 anions, which in oxides usually puts it 0.2 to 0.7 eV under the highest, and with nitrogen can put it further. Its conduction edge passes over up to as many empty levels that are spread over fewer than ten atoms.", "run_times": ["r²SCAN and HSE06 on the channel in our DFT code, 2 runs (3 to 12 atoms): 22 to 28 s each on 16 vCPUs (AMD EPYC, Intel Xeon).", "melt, quench and vibrations of the glass with PET-MAD, 6 runs (147 atoms): 2,649 to 4,424 s each on 4 vCPUs (AMD EPYC).", "r²SCAN relaxation of the glass in our DFT code, with no result: 371 s on 16 vCPUs (AMD EPYC).", "r²SCAN relaxation of the glass in our DFT code, 5 runs (147 atoms): 238 to 810 s each on 16 vCPUs (AMD EPYC, Intel Xeon).", "levels of the glass in our DFT code, once with HSE06 and twice with dielectric-dependent PBE0, 5 runs (147 atoms): 733 to 990 s each on 16 vCPUs (AMD EPYC).", "melt and quench of the film with PET-MAD, 16 runs (172 atoms): 2,183 to 4,288 s each on 4 vCPUs (AMD EPYC).", "relaxation of the sheet on the film with PET-MAD and D3, 16 runs (208 atoms): 386 to 976 s each on 4 vCPUs (AMD EPYC, Intel Xeon).", "r²SCAN+rVV10 relaxation of the stack in our DFT code, 16 runs (208 atoms): 102 to 219 s each on 16 vCPUs (AMD EPYC, Intel Xeon)."]}